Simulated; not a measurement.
{"formula": "Li2Au", "space_group": "Pnma", "property": "Mössbauer parameters", "of": {"nucleus": "197Au"}, "method": {"name": "r²SCAN", "program": "dft", "known_error": "Those of linear gold(I) were 11 to 38% too small, and those of square-planar gold(III) up to 1.9 mm/s off, most of all where the measured one is near zero."}, "notes": ["Spin–orbit coupling is left out, which can move the gradients at and beside Au. In our tests it moved some heavy elements' by next to nothing, and Bi's in Bi₂Se₃ by over half.", "Where the asymmetry is near 1, the signs and Vzz's axis say little.", "The line was fitted to shifts from −1.47 to +2.45 mm/s, so one outside that range may be further off."], "structure": {"cell": {"a": 4.927, "b": 4.426, "c": 8.499}, "sites": [["Li", "4c", 0.1338, 0.25, 0.1644], ["Li", "4c", 0.178, 0.25, 0.5168], ["Au", "4c", 0.1918, 0.25, 0.8388]], "relaxed_in": "r²SCAN", "starting_structure": "a guess, made by putting other elements into another crystal's structure, and relaxing or resizing it with learned potentials"}, "values": {"sites": {"Au": {"isomer_shift_mm_per_s": null, "quadrupole_splitting_mm_per_s": 1.25, "Vzz_1e21_V_per_m2": 10.2, "asymmetry": 0.99}}}, "ground_state": {"method": "r²SCAN", "program": "dft", "energy_above_hull_meV_per_atom": 0, "magnetic_order": "none"}, "notes_on_the_results": {"notes": ["The parameters are for atoms at rest. Velocities are for the γ ray of 77.3 keV. The splitting has the sign of eQVzz, for the ground level's tabulated quadrupole moment Q of +547 mb (Stone, IAEA, INDC(NDS)-0833, 2021).", "At Au the isomer shift comes out as +5.41 mm/s.", "At Au, a coarser mesh of k-points changes the quadrupole splitting by 0.06 mm/s.", "At Au the asymmetry is so near 1 that the quadrupole splitting and Vzz have no sign.", "By Löwdin's projections in the DFT code, Au's d orbitals hold 9.85 electrons, and dxy + dx²−y² − (dxz + dyz)/2 − dz² is +0.01, with z along the axis of Vzz. These counts move charge from anions to cations, so they compare only between sites with like neighbours, and to about 0.03 electron. A positive imbalance makes Vzz more positive, but uneven p orbitals, which aren't counted, often outweigh it.", "The isomer shift is against a source in Pt, from the density at the nucleus by a straight line that is fitted to the measured shifts of 12 sites. It misses those by nearly a fifth of their range, so the shift isn't given as a value."]}, "run_times": {"this_property": ["r²SCAN single point with electric field gradients (12 atoms, 1,056 k-points): 71 s on 4 vCPUs (Intel Xeon).", "r²SCAN single point with electric field gradients on a coarser k-mesh as a check (12 atoms, 448 k-points): 22 s on 4 vCPUs (Intel Xeon).", "r²SCAN single point (12 atoms, 448 k-points): 33 s on 4 vCPUs (Intel Xeon).", "Together these used 8.4 vCPU-minutes."]}}